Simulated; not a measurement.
{"formula": "SrSn(PO4)2", "space_group": "P-3", "property": "refractive index and optical absorption", "method": {"name": "r²SCAN by independent particles, moved to HSE06's gap, without excitons, local fields, phonons or spin–orbit coupling", "program": "dft", "known_error": "In our tests on 54 crystals with direct gaps over 1.2 eV, it missed the refractive index measured below the gap by 3% on average, while Abbe numbers were about a quarter too high, and absorption near the edge was often only half the measured."}, "notes": ["Coordinates of k are in the reciprocal axes of the conventional cell.", "The remaining notes are on the crystal's structure and ground state.", "The gap in r²SCAN is typically 20 to 30% too narrow, by our tests."], "caution": "The crystal's structure or ground state is in some doubt; see the notes after the results.", "structure": {"cell": {"a": 4.87, "c": 7.466}, "sites": [["Sr", "1a", 0, 0, 0], ["Sn", "1b", 0, 0, 0.5], ["P", "2d", "1/3", "2/3", 0.2594], ["O", "2d", "1/3", "2/3", 0.0576], ["O", "6g", 0.0574, 0.3475, 0.3277]], "relaxed_in": "r²SCAN", "starting_structure": "a calculated one from the Alexandria database"}, "values": {"refractive_index_at_long_wavelengths": 1.67, "electronic_permittivity": 2.8, "refractive_index_at_589_nm": 1.69, "refractive_index_at_589_nm_by_polarisation": {"across c": 1.67, "along c": 1.72}, "birefringence_at_long_wavelengths": 0.04, "birefringence_at_589_nm": 0.043, "abbe_number": 67, "onset_of_direct_absorption_at_1_per_μm_eV": 6.43, "onset_above_band_gap_eV": 0.56, "onset_of_direct_absorption_at_10_per_μm_eV": 6.95, "direct_absorption_at_589_nm_per_μm": 0, "efficiency_of_an_ideal_solar_cell_0.5_μm_thick_by_direct_absorption_percent": 0.0}, "ground_state": {"method": "r²SCAN", "program": "dft", "energy_above_hull_meV_per_atom": 27, "magnetic_order": "none"}, "notes_on_the_results": {"notes": ["Every transition is moved up by 1.16 eV, which makes the least direct gap 6.15 eV, as in HSE06. The band gap in HSE06 is 5.87 eV, and without phonons nothing is absorbed between the two.", "The transition across r²SCAN's least direct gap, at a point near k = (0, 0, 0.08), is weak: its Kane energy 2|p|²/m is 0.29 eV, as a mean over polarisations (0.44 across c and 0.00 along c). That is summed over the 2 transitions within about 0.03 eV of the lowest. The first transition at that point whose mean Kane energy is 1 eV or more lies 1.27 eV higher.", "Some polarisation reaches 1 per μm at 6.27 eV, and at 6.48 eV all of them do, a spread of 0.21 eV. By axis, it is first reached at 6.27 eV across c and 6.48 eV along c.", "Up to 13 eV, the mean ε₂, smoothed by 0.1 eV, has 5 peaks, of which the lowest in energy and the most prominent are 0.92 at 7.1 eV, 1.8 at 7.7 eV, 1.3 at 8.5 eV and 2.4 at 10.2 eV.", "The onsets share the error of HSE06's gap. In our tests on crystals other than halides to which it gave 4 to 6 eV, HSE06 missed 14 measured band gaps by 0.4 eV on average, nearly always too narrow, and 28 edges of absorption by as much, either way.", "The remaining notes are on the crystal's structure and ground state.", "The crystal lies 27 meV per atom above another structure of this formula, a measured one (COD 7001617) in space group C2/c."]}, "run_times": {"this_property": ["HSE06 single point with band energies (12 atoms, 36 k-points, bands at 4 k-points): 13 s on 16 vCPUs (AMD EPYC).", "r²SCAN single point with independent-particle optics (12 atoms, 150 k-points, 75-point k-mesh for the optics, 81 bands, k·p interpolation between the k-points): 27 s on 4 vCPUs (Intel Xeon).", "r²SCAN single point with independent-particle optics (12 atoms, 150 k-points, 1 k-point for the optics, 28 empty bands): 10 s on 4 vCPUs (AMD EPYC).", "Together these used 5.9 vCPU-minutes."]}}